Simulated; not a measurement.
{"material": "amorphous Si₆₄Al₃₆ oxynitride with 32% N", "family": "silicate glasses and oxynitrides", "design": {"base": "Si", "second": "Al", "second_percent": 36, "third": null, "third_percent": 0, "fourth": null, "fourth_percent": 0, "nitrogen": 32}, "nominal_atomic_percent": {"Al": 14.01, "N": 19.54, "O": 41.53, "Si": 24.91}, "method": "One cell of this glass, which learned potentials quenched from the melt and DFT then relaxed. One cell's values scatter about the glass's. Springs kept the hot anions from pairing. So fast a quench leaves more disorder than a real glass has, and the composition may really crystallise or unmix. VASP then calculated the cells in r²SCAN+rVV10 at one k-point, without spin. A cell counts as relaxed if no force is over 0.15 eV/Å. A learned potential proposes how the ions follow a strain or a field, and directions in which it slides are pinned. That can leave one cell's modulus a fifth too high. The moduli are Voigt's averages, an upper bound. Neighbours are counted within 1.32 times the cation's usual distance to its three nearest anions, and their means are over the cations. The mean bond length averages each kind of bond's median. The formation energy is from the elements' crystals and molecules, whose runs had their own cutoff and k-meshes, with no correction. The electrons' responses are plain r²SCAN's. The spectrum is of independent electrons on a finer mesh, with the empty bands raised by HSE06's shift. Tauc's line is fitted where α is 30,000 to 200,000 per cm, and no gap is given where it ends well below the cells' lowest transitions. The index is at 633 nm, from ε∞ in a finite field, with that spectrum's dispersion.", "check_against_measurements": {"summary": "Against measurements on dense films and bulk glasses of oxides and oxynitrides, this method's mean error, and its root-mean-square error in a change, were: density 1% low and 5% (45 cases); Young's modulus 18% low and 21% (29 cases); index 1% high and 3% (34 cases); dielectric constant κ 3% low and 37% (76 cases); Tauc gap 13% low and 23% (31 cases, and 1 with no value). Over amorphous materials of all sorts, they were 1% high and 2% for 50 bond lengths, and 1% high and 13% for 53 coordination numbers. No formation energy or thermal conductivity was compared.", "properties": {"density": {"bar": "met", "least_change_taken_as_resolved": "12%"}, "Young's modulus": {"bar": "missed, with an error in a change of 21% (23% among films), against a bar of 11% and 64% for predicting no change", "least_change_taken_as_resolved": "26%"}, "refractive index": {"bar": "missed, with an error in a change of 4.1% among films, against a bar of 3.5% and 19% for predicting no change", "least_change_taken_as_resolved": "7%"}, "dielectric constant κ": {"bar": "missed, with an error in a change of 37% (45% among films), against a bar of 15% and 90% for predicting no change", "least_change_taken_as_resolved": "57%"}, "Tauc gap": {"bar": "missed, with an error in a change of 23%, against a bar of 9% and 39% for predicting no change", "least_change_taken_as_resolved": "26%"}, "mean bond length": {"bar": "missed, with an error in a change of 2.7% among films, against a bar of 2% and 22% for predicting no change", "least_change_taken_as_resolved": "4%"}, "mean coordination number": {"bar": "missed, with an error in a change of 13% (15% among films), against a bar of 10% and 69% for predicting no change", "least_change_taken_as_resolved": "17%"}}}, "atoms_in_the_cell": {"Al": 14, "N": 20, "O": 41, "Si": 25}, "density_g_per_cm3": 2.746, "youngs_modulus_gpa": 118.116, "mean_coordination": 4.0, "mean_bond_length_angstrom": 1.734, "formation_energy_ev_per_atom": -2.316, "static_dielectric_constant": 6.698, "refractive_index": 1.718, "tauc_gap_ev": 5.171, "bulk_modulus_gpa": 93.399, "shear_modulus_gpa": 45.809, "electronic_dielectric_constant": 2.896, "hse06_gap_between_levels_at_gamma_ev": 4.345, "failures": [], "structure_from_the_learned_potential": {"cubic_cell_side_angstrom": 10.688, "positions_angstrom": {"Al": [[8.8, 2.326, 1.785], [2.943, 0.518, 9.666], [9.25, 1.378, 9.95], [3.68, 7.506, 7.817], [0.911, 5.939, 8.098], [5.41, 6.803, 4.381], [0.915, 9.297, 5.099], [7.69, 10.452, 8.146], [9.427, 2.424, 7.282], [4.508, 4.427, 5.246], [4.932, 10.251, 2.005], [7.966, 4.467, 5.689], [2.02, 8.399, 2.527], [1.167, 5.505, 0.963]], "N": [[5.125, 6.331, 8.197], [8.108, 2.594, 5.89], [10.616, 1.726, 1.986], [2.701, 2.021, 8.107], [4.19, 3.576, 6.814], [9.273, 5.084, 4.458], [7.71, 5.186, 7.451], [8.873, 8.867, 0.642], [6.149, 5.359, 5.409], [6.488, 9.82, 6.964], [6.472, 4.661, 10.329], [6.854, 9.973, 9.757], [8.946, 9.191, 8.475], [2.475, 6.988, 1.249], [0.662, 0.199, 4.296], [0.794, 9.587, 1.868], [9.981, 6.752, 7.803], [1.84, 7.97, 4.323], [8.407, 4.445, 1.809], [7.483, 7.093, 9.476]], "O": [[7.575, 10.671, 4.828], [8.661, 2.88, 10.668], [2.169, 6.888, 7.001], [3.763, 6.133, 5.085], [0.708, 8.45, 10.207], [4.974, 6.481, 2.743], [4.514, 0.763, 6.237], [8.137, 0.845, 0.885], [2.13, 1.487, 0.151], [4.683, 0.958, 2.95], [4.506, 0.001, 8.671], [3.971, 8.862, 6.793], [1.285, 6.094, 9.899], [3.876, 8.789, 2.177], [4.529, 3.419, 3.903], [6.567, 9.683, 2.018], [0.0, 5.986, 2.201], [5.809, 1.929, 9.889], [2.53, 2.403, 2.543], [4.823, 3.111, 1.328], [0.28, 8.995, 6.613], [4.398, 0.019, 0.335], [8.553, 8.385, 5.926], [3.137, 8.018, 9.37], [7.798, 2.117, 3.226], [8.379, 1.354, 8.339], [9.191, 5.173, 9.83], [1.252, 5.351, 5.177], [4.016, 3.923, 9.629], [0.298, 1.4, 6.651], [10.574, 2.219, 8.841], [6.194, 8.29, 4.711], [0.276, 2.976, 4.535], [10.366, 0.154, 10.374], [1.194, 3.84, 0.838], [2.489, 1.95, 5.356], [9.136, 10.283, 2.859], [5.096, 7.062, 0.216], [10.126, 4.05, 6.756], [1.625, 10.587, 8.64], [1.884, 4.534, 8.025]], "Si": [[5.594, 0.297, 9.943], [1.985, 7.52, 10.316], [7.198, 9.226, 5.558], [4.146, 2.45, 2.685], [1.086, 1.335, 8.176], [2.202, 6.66, 5.327], [9.639, 8.339, 7.221], [6.001, 6.285, 9.79], [8.149, 4.404, 0.137], [7.797, 1.545, 4.674], [1.421, 2.328, 1.338], [4.873, 10.138, 7.114], [10.522, 9.448, 0.419], [3.192, 3.695, 8.249], [0.947, 1.628, 5.106], [9.414, 5.237, 2.8], [6.175, 5.658, 7.09], [10.631, 4.401, 5.254], [10.682, 0.17, 2.715], [5.289, 3.372, 10.503], [8.022, 8.696, 9.833], [4.226, 7.243, 1.568], [3.554, 2.003, 6.557], [8.632, 6.08, 8.592], [8.075, 10.065, 1.619]]}}, "structure_relaxed_by_dft": {"cubic_cell_side_angstrom": 10.682, "positions_angstrom": {"Al": [[8.784, 2.333, 1.783], [2.95, 0.504, 9.675], [9.247, 1.381, 9.946], [3.674, 7.514, 7.818], [0.909, 5.931, 8.083], [5.403, 6.789, 4.38], [0.917, 9.299, 5.095], [7.688, 10.443, 8.134], [9.428, 2.425, 7.283], [4.502, 4.426, 5.245], [4.928, 10.236, 2.006], [7.968, 4.464, 5.695], [2.02, 8.404, 2.523], [1.148, 5.511, 0.944]], "N": [[5.123, 6.338, 8.196], [8.101, 2.595, 5.895], [10.603, 1.737, 1.979], [2.712, 2.02, 8.11], [4.202, 3.582, 6.825], [9.267, 5.088, 4.462], [7.699, 5.18, 7.452], [8.865, 8.856, 0.647], [6.148, 5.354, 5.402], [6.487, 9.793, 6.958], [6.465, 4.655, 10.328], [6.854, 9.966, 9.746], [8.933, 9.174, 8.463], [2.468, 6.976, 1.245], [0.663, 0.21, 4.293], [0.794, 9.587, 1.861], [9.974, 6.744, 7.787], [1.847, 7.975, 4.316], [8.404, 4.423, 1.816], [7.483, 7.083, 9.475]], "O": [[7.575, 10.665, 4.83], [8.647, 2.878, 10.653], [2.162, 6.894, 7.004], [3.763, 6.135, 5.099], [0.689, 8.424, 10.201], [4.949, 6.462, 2.745], [4.535, 0.774, 6.233], [8.133, 0.847, 0.88], [2.134, 1.482, 0.156], [4.671, 0.947, 2.952], [4.51, 10.681, 8.66], [3.959, 8.864, 6.779], [1.292, 6.085, 9.88], [3.872, 8.78, 2.168], [4.524, 3.406, 3.913], [6.563, 9.677, 2.014], [10.662, 5.993, 2.181], [5.792, 1.93, 9.887], [2.52, 2.401, 2.552], [4.814, 3.109, 1.336], [0.288, 9.002, 6.612], [4.389, 0.003, 0.329], [8.563, 8.386, 5.906], [3.142, 8.035, 9.374], [7.783, 2.107, 3.221], [8.383, 1.344, 8.329], [9.194, 5.17, 9.833], [1.253, 5.36, 5.166], [4.006, 3.938, 9.635], [0.304, 1.405, 6.652], [10.576, 2.222, 8.843], [6.195, 8.278, 4.692], [0.292, 2.99, 4.535], [10.353, 0.145, 10.361], [1.207, 3.848, 0.837], [2.498, 1.941, 5.366], [9.137, 10.279, 2.859], [5.099, 7.059, 0.221], [10.119, 4.049, 6.761], [1.637, 10.574, 8.638], [1.88, 4.526, 8.002]], "Si": [[5.594, 0.295, 9.935], [1.983, 7.518, 10.306], [7.197, 9.213, 5.545], [4.137, 2.444, 2.689], [1.095, 1.334, 8.181], [2.203, 6.67, 5.33], [9.641, 8.332, 7.212], [5.999, 6.281, 9.782], [8.143, 4.402, 0.141], [7.78, 1.55, 4.678], [1.417, 2.332, 1.336], [4.876, 10.132, 7.101], [10.51, 9.435, 0.417], [3.19, 3.695, 8.249], [0.954, 1.637, 5.103], [9.403, 5.233, 2.806], [6.166, 5.649, 7.087], [10.628, 4.408, 5.261], [10.68, 0.181, 2.711], [5.281, 3.376, 10.502], [8.019, 8.688, 9.826], [4.212, 7.227, 1.564], [3.568, 2.008, 6.562], [8.632, 6.072, 8.587], [8.073, 10.06, 1.62]]}}, "run_times": ["melt and quench on the learned potential PET-MAD-S 1.6 (with VASP's single points, to correct its pressure), 6 runs (100 to 103 atoms): 4,399 to 6,010 s each on 4 vCPUs (AMD EPYC, Intel Xeon).", "r²SCAN+rVV10 relaxation in VASP, 6 runs (100 to 103 atoms): 173 to 779 s each on 16 vCPUs (AMD EPYC, Intel Xeon).", "r²SCAN response to a field in VASP, 4 runs (100 to 103 atoms): 546 to 1,316 s each on 16 vCPUs (AMD EPYC, Intel Xeon).", "r²SCAN+rVV10 force constants in VASP, 4 runs (100 to 103 atoms): 360 to 1,029 s each on 16 vCPUs (AMD EPYC, Intel Xeon).", "r²SCAN+rVV10 elastic constants in VASP, 6 runs (100 to 103 atoms): 430 to 974 s each on 16 vCPUs (AMD EPYC, Intel Xeon).", "HSE06 levels in VASP, 4 runs (100 to 103 atoms): 145 to 152 s each on 16 vCPUs (AMD EPYC).", "r²SCAN optical spectrum in VASP, 4 runs (100 to 103 atoms): 274 to 705 s each on 16 vCPUs (AMD EPYC, Intel Xeon)."]}